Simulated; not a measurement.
{"formula": "C12H8N4S4Zn", "space_group": "C2/c", "property": "band gap", "method": {"name": "HSE06, without phonons or spin–orbit coupling, but for the values that name the coupling", "program": "dft", "known_error": "In our tests on 150 semiconductors to which it gave 1 to 4 eV, HSE06 missed the measured gap by 0.3 eV on average, and was up to about 1 eV too narrow in ionic ones."}, "notes": ["Coordinates of k are in the reciprocal axes of the conventional cell."], "values": {"band_gap_eV": 3.76, "gap_type": "indirect, but nearly direct", "valence_top_at": "zone-boundary point k = (0.5, 0.5, −0.5)", "conduction_bottom_at": "zone-boundary point k = (0.5, 0.5, 0)", "least_direct_gap_eV": 3.77, "least_direct_gap_at": "zone-boundary point k = (0.5, 0.5, 0)", "band_gap_with_spin_orbit_eV": 3.75}, "structure": {"cell": {"a": 15.561, "b": 9.436, "c": 10.971, "beta": 101.77}, "sites": [["Zn", "4e", 0, 0.049, 0.25], ["C", "8f", 0.0349, 0.2836, 0.9348], ["C", "8f", 0.0406, 0.3653, 0.5984], ["C", "8f", 0.0404, 0.1886, 0.0316], ["C", "8f", 0.0969, 0.2504, 0.4371], ["C", "8f", 0.1082, 0.3479, 0.5329], ["C", "8f", 0.1716, 0.1146, 0.7711], ["N", "8f", 0.0236, 0.172, 0.4042], ["N", "8f", 0.1077, 0.0447, 0.7426], ["H", "8f", 0.0895, 0.2942, 0.8882], ["H", "8f", 0.0981, 0.1226, 0.0603], ["H", "8f", 0.1473, 0.2348, 0.3829], ["H", "8f", 0.1681, 0.4096, 0.5558], ["S", "8f", 0.0572, 0.4925, 0.7186], ["S", "8f", 0.2431, 0.2873, 0.1901]], "relaxed_in": "r²SCAN+rVV10", "starting_structure": "a measured one from the Crystallography Open Database"}, "ground_state": {"method": "r²SCAN+rVV10", "program": "dft", "energy_above_hull_meV_per_atom": 239, "band_gap_eV": 2.96, "magnetic_order": "none"}, "notes_on_the_results": {"notes": ["At their nearest, the two edges' k-points lie 0.29 Å⁻¹ apart.", "The gap with spin–orbit coupling is HSE06's, less the 0.01 eV that the coupling takes from the gap in r²SCAN on this structure.", "The remaining notes are on the crystal's structure and ground state.", "Its volume ends 7% smaller than in the measured structure from which it began. The calculation leaves out thermal and zero-point expansion."]}, "run_times": {"this_property": ["HSE06 single point with band energies (58 atoms, 18 k-points, bands at 5 k-points): 73 s on 32 vCPUs (AMD EPYC).", "r²SCAN single point, 2 runs (58 atoms): 13 s (18 k-points) and 16 s (48 k-points) on 16 vCPUs (AMD EPYC).", "r²SCAN single point with band energies, 3 runs (58 atoms, 18 k-points): from 17 s (bands at 25 k-points) to 33 s (bands at 51 k-points) on 16 vCPUs (AMD EPYC), summing to 74 s.", "r²SCAN+SOC single point with band energies (58 atoms, 18 k-points, with a search for the band edges over many further k-points): 38 s on 16 vCPUs (AMD EPYC).", "Together these used 77 vCPU-minutes.", "Of these, the runs added for a study of the band edges with spin–orbit coupling (methods run: r²SCAN, r²SCAN+SOC) used 38 vCPU-minutes.", "A calculation may also rest on runs that weren't added for it."]}}